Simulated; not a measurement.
{"formula": "La3Zn2In", "space_group": "P4/mmm", "property": "a calculation that gave no result", "of": {"calculation": "magnetocrystalline anisotropy", "settings": {"functional": "r2SCAN", "self-consistent": false}}, "method": {"name": "magnetocrystalline anisotropy, for the crystal as relaxed in r²SCAN", "program": "dft"}, "caution": "The crystal's structure or ground state is in some doubt; see the notes after the results.", "structure": {"cell": {"a": 3.771, "c": 11.781}, "sites": [["La", "1a", 0, 0, 0], ["La", "2g", 0, 0, 0.3149], ["Zn", "2h", 0.5, 0.5, 0.1542], ["In", "1d", 0.5, 0.5, 0.5]], "relaxed_in": "r²SCAN", "starting_structure": "a calculated one from the Alexandria database"}, "ground_state": {"method": "r²SCAN", "program": "dft", "energy_above_hull_meV_per_atom": 21, "magnetic_order": "ferromagnetic", "kind_of_order_is_decided_in_this_method": false}, "notes_on_the_results": {"notes": ["The anisotropy is not settled, since the spins' response to spin–orbit coupling could not be solved.", "The remaining notes are on the crystal's structure and ground state.", "The magnetic order is undecided, since the lowest states are too close to rank with confidence. DFT often gives a metal weak moments that the real one lacks, so this one's may not be real."]}, "run_times": {"this_calculation": ["r²SCAN single point with force-theorem magnetic anisotropy, stopped by an error (6 atoms, 288 k-points, spin-polarised): 23 s on 16 vCPUs (AMD EPYC)."]}}